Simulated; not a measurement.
{"property": "hyperfine couplings of a paramagnetic defect, as ESR and ENDOR would see them", "host": "Hf₀.₅Zr₀.₅O₂ in hafnia's polar orthorhombic form, with Hf and Zr in alternate (001) planes", "formula": "HfZrO4", "defect": "Al on a site of Hf next to Sc on a site of Hf", "symbol": "Al_Hf–Sc_Hf", "charge": -1, "spin_S": "1/2", "method": "Every coupling is calculated by DFT, and not measured, in the plane-wave PAW program VASP 6.6.1 (a patched build), with the tensors as in Szász, Hornos, Marsman and Gali (Phys. Rev. B 88, 075202). Each is under its method's name: the screened hybrid HSE06; DD-PBE0, an unscreened hybrid with a share of 1/ε∞ = 0.205 of exact exchange (with ε∞ from r²SCAN in our DFT code); the meta-GGA r²SCAN; or the GGA PBEsol. With less exact exchange a trapped carrier tends to spread further. The cell has 144 sites, on r²SCAN's lattice from our DFT code, with the Γ point alone, a cutoff of 400 eV and the PAW files Al_GW, Hf_sv, O, Sc_sv and Zr_sv_GW. The starting structure and the spin came from an earlier search over sites, shapes and spins, in r²SCAN and HSE06 in our DFT code. HSE06 relaxed it at that spin, aiming at forces under 0.05 eV/Å. Each method was then made self-consistent at that one structure and spin, from HSE06's orbitals. The contact term includes VASP's perturbative term for the core's polarisation at O and Sc, which VASP finds with a GGA's potential in every method. It leaves out the frozen core's polarisation at Al, Hf and Zr. No quadrupole coupling is given for Hf, as the field gradient there depends too much on the PAW file or on spin–orbit coupling. The calculation is scalar-relativistic, with no spin–orbit coupling, and so has no g shift and no orbital term. It has no vibrations either. Nuclear spins, moments and abundances are from EasySpin's table, after Stone (IAEA INDC(NDS)-0658 and 0650).", "lab_check": "For nuclei other than transition-metal guests' own, the method passed its check against 73 measured couplings of 45 centres: HSE06's median error in a coupling's size was 7%, with 65 within 30%. DD-PBE0's was 7%, r²SCAN's 10% and PBEsol's 19%. HSE06's median error in 16 measured quadrupole couplings' sizes was 8%, and 58 of 71 centres had the point group of their source's model. Signs weren't checked, and many of the measured values were read from abstracts or from others' tables. Another 8 measured centres have no finished calculation.", "known_error": "In tests in HSE06 on a few centres, the largest coupling of the atom with the most spin changed by up to 7% in a cell twice as large (5 centres, in SiC, AlN, Si₃N₄ and HfO₂), by up to 3% with a higher cutoff and finer grids (9 centres), and by under 1% when relaxed further (10). In the first two of those tests, weaker couplings changed by up to 11% and 6%. All of those were at the Γ point. For five more centres in smaller cells of InGaZnO₄, In₂O₃ and ZnO, three of them at a mean-value point, the higher cutoff and finer grids changed none by over 4%. In narrower gaps the spin reaches further, and the errors are larger: for Se⁺ in Si, in PBEsol, 512 sites on a mesh changed the nearest Si's coupling by about 20%, and a weaker one by over a factor of two. Each PAW file was tested on a few small radicals or free ions, against all-electron X2C in PySCF in the same functional, with the coupling's operator by our own code. Each isotope below has VASP's error in a for the worst test with s-like spin, and for the worst with pure p or d spin, whose a comes from polarisation alone, where there was such a test. Those errors are percentages of the all-electron HSE06 value, and a positive one lies on the side away from zero. With p or d spin, much of r²SCAN's and PBEsol's difference from HSE06 in a is this error in the core's treatment, so b and the atoms' spins compare the functionals more fairly. The field gradients weren't tested in that way. Quadrupole couplings of B, Zn, Ga, Ge and In may be somewhat off. Searching 61 defects again, with three times the random moves, found a lower state at 7 of their 183 stable charges (4%).", "definitions": "Couplings are for H = S·A·I, with the state's whole spin S, and include the sign of the isotope's magnetic moment. The isotropic part a is the contact term. The axial part b is half of the dipolar principal value of largest size, so an axial tensor has a + 2b along its axis and a − b across it. At g = 2, 28.0 MHz splits a line by 1 mT. Vzz is the electric field gradient's principal value of largest size, and η is |Vxx − Vyy|/|Vzz|. In the methods other than HSE06, b and Vzz are from the principal values whose axes lie nearest to HSE06's. An atom's spin is the net spin, in electrons, of all the space that is nearer to it than to any other atom, so a vacancy's is shared among its neighbours. The parts by angular momentum are those within its PAW sphere, which misses much of a diffuse orbital and can take in some of a neighbour's. Places are in Å from the defect's middle. They and the axes are in the Cartesian frame of the primitive cell below. A small v is a vacancy.", "notes": ["In the search this charge was never the lowest, at any Fermi level in the gap, so it would be seen only out of equilibrium, as after light or irradiation.", "The quadrupole coupling of Al may be somewhat too small, through its PAW file.", "A small a of Zr is rough, and wasn't used in finding the point group. The couplings were calculated with VASP's fine grid doubled. "], "structure_in_HSE06": {"in_words": "One Al lies 0.34 Å from a 7-fold site of Hf, with 6 O at 1.91 to 2.01 Å. One Sc lies on a 7-fold site of Hf, with 7 O at 2.04 to 2.58 Å. Those two atoms are 4.02 Å apart.", "atoms_as_element_x_y_z_spin": ["Al 1.46 -1.38 0.07 -0.01", "Sc -1.46 1.38 -0.07 0.00", "O 0.56 -0.01 -0.89 0.77", "O 1.76 -0.35 1.66 0.00", "O 2.53 -2.64 1.10 0.00", "O -0.01 -2.31 0.94 0.00", "O 2.87 -0.29 -0.82 0.18", "O 2.17 -2.61 -1.35 0.00", "O -2.24 -0.32 -0.90 0.03", "O -2.82 2.39 1.11 0.00", "O -0.87 0.38 1.70 0.00", "O -0.34 2.61 -1.42 0.00", "O -0.15 2.73 1.12 0.00", "O -3.05 2.41 -1.45 0.00", "O -0.55 -2.52 -1.59 0.01"]}, "spin_on_all_atoms_by_element": {"HSE06": {"Al": -0.01, "Hf": 0.0, "O": 1.02, "Sc": 0.0, "Zr": -0.01}, "DD-PBE0": {"Al": -0.01, "Hf": 0.0, "O": 1.02, "Sc": 0.0, "Zr": -0.01}, "r²SCAN": {"Al": -0.01, "Hf": 0.0, "O": 1.02, "Sc": 0.0, "Zr": -0.01}, "PBEsol": {"Al": -0.01, "Hf": 0.0, "O": 1.02, "Sc": 0.0, "Zr": -0.01}}, "isotopes": {"²⁷Al": {"I": "5/2", "γ/2π_MHz/T": 11.103, "Q_barn": 0.1466, "natural_abundance_percent": 100.0, "tests_on_radicals": {"with s-like spin": {"all_electron_a_in_HSE06_MHz": 640, "VASP's_error_percent": {"HSE06": -1, "r²SCAN": -5, "PBEsol": 0}}, "with pure p spin": {"all_electron_a_in_HSE06_MHz": -118, "VASP's_error_percent": {"HSE06": 4, "r²SCAN": 11, "PBEsol": -4}}, "VASP's_error_in_b_in_HSE06_percent": 0}}, "⁴⁵Sc": {"I": "7/2", "γ/2π_MHz/T": 10.359, "Q_barn": -0.22, "natural_abundance_percent": 100.0, "tests_on_radicals": {"with pure d spin": {"all_electron_a_in_HSE06_MHz": -230, "VASP's_error_percent": {"HSE06": 3, "r²SCAN": -24, "PBEsol": 4}}, "with s-like spin": {"all_electron_a_in_HSE06_MHz": 1569, "VASP's_error_percent": {"HSE06": -4, "r²SCAN": 1, "PBEsol": -4}}, "VASP's_error_in_b_in_HSE06_percent": 13}}, "¹⁷O": {"I": "5/2", "γ/2π_MHz/T": -5.774, "Q_barn": -0.0256, "natural_abundance_percent": 0.038, "tests_on_radicals": {"with s-like spin": {"all_electron_a_in_HSE06_MHz": -275, "VASP's_error_percent": {"HSE06": 3, "r²SCAN": 15, "PBEsol": 6}}, "with pure p spin": {"all_electron_a_in_HSE06_MHz": -58.8, "VASP's_error_percent": {"HSE06": 5, "r²SCAN": 69, "PBEsol": 19}}, "VASP's_error_in_b_in_HSE06_percent": 2}}, "¹⁷⁷Hf": {"I": "7/2", "γ/2π_MHz/T": 1.728, "Q_barn": 3.37, "natural_abundance_percent": 18.6, "tests_on_radicals": {"with pure d spin": "none", "with s-like spin": {"all_electron_a_in_HSE06_MHz": 511, "VASP's_error_percent": {"HSE06": 10, "r²SCAN": 10, "PBEsol": 12}}, "VASP's_error_in_b_in_HSE06_percent": -7}}, "⁹¹Zr": {"I": "5/2", "γ/2π_MHz/T": -3.975, "Q_barn": -0.176, "natural_abundance_percent": 11.22, "tests_on_radicals": {"with pure d spin": {"all_electron_a_in_HSE06_MHz": 241, "VASP's_error_percent": {"HSE06": 16, "r²SCAN": 58}}, "with s-like spin": {"all_electron_a_in_HSE06_MHz": -255, "VASP's_error_percent": {"HSE06": -12, "r²SCAN": -9, "PBEsol": -10}}, "VASP's_error_in_b_in_HSE06_percent": 0}}}, "about_the_shells": "No symmetry was imposed on the runs. The approximate point group has those of the crystal's operations that keep the nearby atoms within 0.07 Å (0.2 Å in a flexible network, if its bonds match), and the main spins and their couplings within 15%, in HSE06 or on a mesh if one was run. Spins and tensors are averaged over it, since the supercell and its k-point often have less symmetry than the defect. Where they split like nuclei by more than that, the group found is too low. A shell is the nuclei of one element that lie about as far from the defect's middle and whose principal values match within about 5% of the largest, by symmetry or by chance. Its values are their mean, and its place, neighbours and axis are those of one of them. Only the defect's own atoms, those with the most spin and the most strongly coupled are given, and none that lies nearly as close to the defect's image in the next cell. The values are for one frozen structure, whose spin can be gathered on fewer atoms than ESR finds. A real centre that hops or tunnels between like distortions shows their average, and one on another of the host's sites may differ.", "approximate_point_group": "C1", "shells": [{"nucleus": "²⁷Al", "count": 1, "role": "the defect's own", "place_Å": "1.46 -1.38 0.07", "from_the_nearest_atom_with_the_most_spin_Å": 1.91, "neighbours": "6 O at 1.91 to 2.01 Å", "spin_on_each_atom": {"HSE06": -0.01, "DD-PBE0": -0.009, "r²SCAN": -0.009, "PBEsol": -0.007}, "spin_in_its_sphere_in_HSE06": {"s": -0.003, "p": -0.005, "d": -0.001}, "isotropic_a_MHz": {"HSE06": -29.9, "DD-PBE0": -29.2, "r²SCAN": -27.9, "PBEsol": -25.5}, "axial_b_MHz": {"HSE06": 1.09, "DD-PBE0": 1.06, "r²SCAN": 0.89, "PBEsol": 0.89}, "principal_values_in_HSE06_MHz": [-31.2, -30.9, -27.8], "axis_of_b_in_HSE06": "-0.48 0.79 -0.39", "quadrupole_coupling_eQVzz/h_MHz": {"HSE06": -3.8, "DD-PBE0": -3.85, "r²SCAN": -3.78, "PBEsol": -4.16}, "η_in_HSE06": 0.81}, {"nucleus": "⁴⁵Sc", "count": 1, "role": "the defect's own", "place_Å": "-1.46 1.38 -0.07", "from_the_nearest_atom_with_the_most_spin_Å": 2.58, "neighbours": "7 O at 2.04 to 2.58 Å", "spin_on_each_atom": {"HSE06": -0.002, "DD-PBE0": -0.002, "r²SCAN": -0.003, "PBEsol": -0.002}, "spin_in_its_sphere_in_HSE06": {"s": -0.001, "d": -0.003}, "isotropic_a_MHz": {"HSE06": -4.74, "DD-PBE0": -4.67, "r²SCAN": -5.7, "PBEsol": -4.58}, "core's_part_of_a_in_HSE06_MHz": 0.33, "axial_b_MHz": {"HSE06": 1.17, "DD-PBE0": 1.16, "r²SCAN": 1.08, "PBEsol": 1.03}, "principal_values_in_HSE06_MHz": [-5.96, -5.85, -2.4], "axis_of_b_in_HSE06": "0.84 -0.40 -0.37", "quadrupole_coupling_eQVzz/h_MHz": {"HSE06": -20.0, "DD-PBE0": -19.8, "r²SCAN": -19.6, "PBEsol": -17.9}, "η_in_HSE06": 0.7}, {"nucleus": "¹⁷O", "count": 1, "role": "the one with the most spin in HSE06", "place_Å": "0.56 -0.01 -0.89", "neighbours": "1 Al at 1.91 Å, 1 Zr at 2.33 Å and 1 Sc at 2.58 Å", "spin_on_each_atom": {"HSE06": 0.773, "DD-PBE0": 0.751, "r²SCAN": 0.714, "PBEsol": 0.615}, "spin_in_its_sphere_in_HSE06": {"s": 0.012, "p": 0.633}, "isotropic_a_MHz": {"HSE06": -48.1, "DD-PBE0": -43.6, "r²SCAN": -90.4, "PBEsol": -27.2}, "core's_part_of_a_in_HSE06_MHz": 101, "axial_b_MHz": {"HSE06": -118, "DD-PBE0": -115, "r²SCAN": -110, "PBEsol": -92.2}, "principal_values_in_HSE06_MHz": [-283, 69.6, 69.4], "axis_of_b_in_HSE06": "0.95 0.30 0.09", "quadrupole_coupling_eQVzz/h_MHz": {"HSE06": -12.7, "DD-PBE0": -12.3, "r²SCAN": -11.5, "PBEsol": -9.28}, "η_in_HSE06": 0.4}, {"nucleus": "¹⁷O", "count": 1, "place_Å": "2.87 -0.29 -0.82", "from_the_nearest_atom_with_the_most_spin_Å": 2.33, "neighbours": "1 Al at 1.99 Å, 1 Hf at 2.05 Å and 1 Zr at 2.19 Å", "spin_on_each_atom": {"HSE06": 0.184, "DD-PBE0": 0.197, "r²SCAN": 0.212, "PBEsol": 0.245}, "spin_in_its_sphere_in_HSE06": {"s": 0.007, "p": 0.161}, "isotropic_a_MHz": {"HSE06": -43.2, "DD-PBE0": -41.5, "r²SCAN": -51.7, "PBEsol": -32.2}, "core's_part_of_a_in_HSE06_MHz": 26.3, "axial_b_MHz": {"HSE06": -31.0, "DD-PBE0": -32.9, "r²SCAN": -35.0, "PBEsol": -38.3}, "principal_values_in_HSE06_MHz": [-105, -12.6, -11.9], "axis_of_b_in_HSE06": "0.95 -0.30 0.12", "quadrupole_coupling_eQVzz/h_MHz": {"HSE06": -2.08, "DD-PBE0": -2.27, "r²SCAN": -2.45, "PBEsol": -2.97}, "η_in_HSE06": 0.45}, {"nucleus": "¹⁷O", "count": 1, "place_Å": "-2.24 -0.32 -0.90", "from_the_nearest_atom_with_the_most_spin_Å": 2.81, "neighbours": "1 Sc at 2.04 Å, 1 Zr at 2.11 Å and 1 Hf at 2.16 Å", "spin_on_each_atom": {"HSE06": 0.034, "DD-PBE0": 0.036, "r²SCAN": 0.044, "PBEsol": 0.058}, "spin_in_its_sphere_in_HSE06": {"s": 0.001, "p": 0.03}, "isotropic_a_MHz": {"HSE06": -7.94, "DD-PBE0": -7.57, "r²SCAN": -10.3, "PBEsol": -6.04}, "core's_part_of_a_in_HSE06_MHz": 4.95, "axial_b_MHz": {"HSE06": -6.05, "DD-PBE0": -6.39, "r²SCAN": -7.61, "PBEsol": -9.2}, "principal_values_in_HSE06_MHz": [-20.0, -1.96, -1.82], "axis_of_b_in_HSE06": "1.00 -0.06 0.05", "quadrupole_coupling_eQVzz/h_MHz": {"HSE06": 1.46, "DD-PBE0": 1.43, "r²SCAN": 1.35, "PBEsol": 1.3}, "η_in_HSE06": 0.51}, {"nucleus": "¹⁷⁷Hf", "count": 1, "place_Å": "3.85 1.39 -0.16", "from_the_nearest_atom_with_the_most_spin_Å": 3.65, "neighbours": "7 O at 2.05 to 2.25 Å", "spin_on_each_atom": {"HSE06": -0.001, "DD-PBE0": -0.001, "r²SCAN": -0.001, "PBEsol": 0.0}, "spin_in_its_sphere_in_HSE06": {"d": -0.001}, "isotropic_a_MHz": {"HSE06": -6.31, "DD-PBE0": -6.53, "r²SCAN": -8.04, "PBEsol": -8.31}, "axial_b_MHz": {"HSE06": 0.25, "DD-PBE0": 0.26, "r²SCAN": 0.24, "PBEsol": 0.25}, "principal_values_in_HSE06_MHz": [-6.59, -6.52, -5.81], "axis_of_b_in_HSE06": "-0.42 0.90 0.08"}, {"nucleus": "⁹¹Zr", "count": 1, "place_Å": "0.92 1.36 -2.74", "from_the_nearest_atom_with_the_most_spin_Å": 2.33, "neighbours": "7 O at 2.02 to 2.33 Å", "spin_on_each_atom": {"HSE06": -0.007, "DD-PBE0": -0.007, "r²SCAN": -0.007, "PBEsol": -0.006}, "spin_in_its_sphere_in_HSE06": {"s": -0.001, "d": -0.005}, "isotropic_a_MHz": {"HSE06": 5.1, "DD-PBE0": 4.05, "r²SCAN": 3.95, "PBEsol": 3.33}, "axial_b_MHz": {"HSE06": -0.46, "DD-PBE0": -0.47, "r²SCAN": -0.47, "PBEsol": -0.52}, "principal_values_in_HSE06_MHz": [5.78, 5.34, 4.19], "axis_of_b_in_HSE06": "0.18 -0.52 0.84", "quadrupole_coupling_eQVzz/h_MHz": {"HSE06": -45.6, "DD-PBE0": -45.0, "r²SCAN": -43.1, "PBEsol": -41.1}, "η_in_HSE06": 0.58}, {"nucleus": "¹⁷⁷Hf", "count": 1, "place_Å": "-4.02 -1.30 -0.16", "from_the_nearest_atom_with_the_most_spin_Å": 4.81, "neighbours": "7 O at 2.03 to 2.31 Å", "spin_on_each_atom": {"HSE06": 0.001, "DD-PBE0": 0.001, "r²SCAN": 0.001, "PBEsol": 0.001}, "isotropic_a_MHz": {"HSE06": 2.6, "DD-PBE0": 2.76, "r²SCAN": 3.18, "PBEsol": 3.23}, "axial_b_MHz": {"HSE06": 0.47, "DD-PBE0": 0.5, "r²SCAN": 0.58, "PBEsol": 0.75}, "principal_values_in_HSE06_MHz": [3.53, 2.14, 2.13], "axis_of_b_in_HSE06": "0.80 0.43 -0.41"}], "agreement_between_methods": {"about": "Each is against HSE06. The overlap is 1 − Σ|s − s′|/Σ(|s| + |s′|) over all atoms, and is 1 where their spins are the same. The counts and the mean are over the shells above that have a principal value of 5 MHz or more in HSE06, and the mean is of the changes' sizes, in the principal value whose axis lies nearest to that of HSE06's largest. DD-PBE0 has nearly HSE06's share of exact exchange in this host, so their agreement is little test.", "DD-PBE0": {"overlap_of_the_atoms'_spins": 0.98, "shells_with_the_same_sign_of_a": "7 of 7", "same_strongest_shell": true, "mean_change_in_the_largest_principal_value_percent": 5}, "r²SCAN": {"overlap_of_the_atoms'_spins": 0.94, "shells_with_the_same_sign_of_a": "7 of 7", "same_strongest_shell": true, "mean_change_in_the_largest_principal_value_percent": 17}, "PBEsol": {"overlap_of_the_atoms'_spins": 0.85, "shells_with_the_same_sign_of_a": "7 of 7", "same_strongest_shell": true, "mean_change_in_the_largest_principal_value_percent": 19}}, "host_crystal": {"space_group": "Pc", "primitive_cell_Å": ["0.0000 5.0511 0.0000", "-0.0077 0.0000 5.0781", "5.2654 0.0000 -0.0080"], "supercell_matrix": [[-2, 1, -1], [1, -2, -1], [-1, -2, 1]], "nearest_image_Å": 12.5}, "run_times": ["a rough start in PBEsol or PBEsol+U, an HSE06 relaxation, and the couplings in HSE06 and then in the three other methods, in VASP (144 atoms): 6,877 s on 16 vCPUs (Intel Xeon)."]}